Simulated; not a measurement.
{"formula": "BiSbTe3", "space_group": "P2/m", "property": "a dopant's or impurity's charge states, levels and formation energy", "of": {"defect": "Ni on Bi's site"}, "series": ["Guests on Bi's site in BiSbTe3 (P2/m)", "Ni on Bi's site in different crystals"], "results": {"r²SCAN+rVV10": {"method": {"name": "r²SCAN+rVV10 supercell at one k-point, searched from several starting structures in PBEsol, corrected for its size, and set against HSE06's band edges, with the energies of the states that are stable or nearly so from a larger supercell of 100 atoms at four k-points", "program": "VASP 6.6.1 for the supercells and the alignment of the band edges, and our DFT code for the host's permittivities, gap in HSE06 and competing phases, with our own scripts for the search, the relaxations and the size correction", "known_error": "As it's run here, against 45 measured levels of 3d metals on a site (19 in Si or Ge), this method was 0.21 eV off on average, or 17% of the gap (101% at worst), and mostly too high, where guessing mid-gap is 24% off. Any that it didn't find in the gap (8) count as at its edge. That missed our pass mark, since it often mistook the change from one guest to another. As it's run here, 30 levels of 3d metals were 0.19 eV from measured ones on average, or 22% of their mean depth, and mostly too high. Any that it didn't find in the gap (1) count as at its edge. For impurities of all sorts it missed our pass mark in Ge, since it lacked over a fifth of the levels and it often mistook the change from one guest to another: 29 levels were 24% of the gap off on average, and mostly too high. The tests of the method as it's run here weren't blind: the calculation, and our rules for which values count, were refined after results on those cases had been seen, though nothing was fitted to them. With earlier builds and no larger supercell, a blind test passed our mark on 28 levels of Ti to Cu, nearly all in tetrahedral semiconductors, whose depths were 0.18 eV from measured ones on average (21% of the mean depth), though both in gaps of over 3.5 eV were 0.8 eV too high. Formation energies were checked only for 8 interstitial 3d metals in Si, and were 0.43 eV (16%) from measured ones on average, and mostly too low.", "formation_energies": "They are VASP's, all lowered by 0.01 eV, which is our DFT code's difference from it on single points at a charge of −1, each with its own elements. That is because VASP's PAW files here are lighter."}, "values": {"host_band_gap_in_HSE06_eV": 0.6, "stable_charges": [0, -1, -3], "further_charges_may_be_stable": true, "transition_levels": [{"charges": "0/-1", "above_valence_band_eV": null, "below_conduction_band_eV": null}, {"charges": "-1/-3", "above_valence_band_eV": 0.6, "below_conduction_band_eV": 0.01}], "formation_energy_with_fermi_level_at_valence_band_top_eV": {"0": null, "-1": 1.17, "-2": 1.9, "-3": 2.37}, "formation_energy_with_fermi_level_in_mid_gap_eV": 0.86, "growth_for_these_energies": {"favours_the_defect": "most", "chemical_potentials_from_elements_at_0_K_eV": {"Ni": -0.52, "Bi": -0.51}, "in_equilibrium_with": ["solid Sb₂Te₃ from the Materials Project", "solid Bi₂Te₃ from the Materials Project", "solid NiTe₂ from the Materials Project", "solid Ni₂SbTe₂ from the Materials Project"]}, "unpaired_electrons": {"-1": 2, "-3": 0}}, "bader_charges": {"method": "Bader's partition of r²SCAN+rVV10's density in our DFT code, on VASP's structures and spins, in units of e. They are usually much smaller than formal charges.", "by_the_cell's_charge": {"−1": {"guest": 0.47, "atom_that_it_replaces": 0.77, "nearest_neighbours": [{"element": "Te", "count": 6, "mean_charge": -0.48, "in_the_perfect_crystal": -0.5}]}, "−3": {"guest": -0.02, "atom_that_it_replaces": 0.77, "nearest_neighbours": [{"element": "Sb", "count": 2, "mean_charge": 0.5, "in_the_perfect_crystal": 0.6}, {"element": "Te", "count": 3, "mean_charge": -0.42, "in_the_perfect_crystal": -0.46}]}}}, "second_code": {"method": "Our DFT code repeated the stable states in r²SCAN+rVV10 as single points on VASP's structures and spins, with its own PAW files and its own energies of the elements. It then searched each for a lower electronic state, with the spin free and the atoms held. The structures, the band edges, any change in a larger supercell and any hydrogen-like estimate are taken from the first calculation, so those aren't checked.", "levels_above_valence_band": {"(−1/−3)": {"VASP_eV": 0.6, "dft_eV": 0.63, "difference_as_percent_of_the_gap": 4.3}}, "formation_energy_from_the_elements_in_mid_gap": {"VASP_eV": 0.86, "dft_eV": 0.86, "difference_as_percent": -0.7}, "search_by_charge": {"−1": "It found no state more than 0.05 eV lower.", "−3": "It found no state more than 0.05 eV lower."}}}, "HSE06": {"method": {"name": "HSE06 supercell at one k-point, with the atoms relaxed from where r²SCAN+rVV10 left them after a search in PBEsol, and corrected for its size, with r²SCAN+rVV10's changes of energy in a larger supercell of 100 atoms at four k-points", "program": "Our DFT code, after the semilocal runs in VASP 6.6.1, with our own scripts for the search, the relaxations and the size correction", "known_error": "As it's run here, against 45 measured levels of 3d metals on a site (19 in Si or Ge), this method was 0.18 eV off on average, or 16% of the gap (101% at worst), where guessing mid-gap is 24% off. Any that it didn't find in the gap (7) count as at its edge. That missed our pass mark, since it often mistook the change from one guest to another. As it's run here, 30 levels of 3d metals were 0.18 eV from measured ones on average, or 21% of their mean depth. Any that it didn't find in the gap (5) count as at its edge. For impurities of all sorts it missed our pass mark in Ge, since it lacked over a fifth of the levels and it often mistook the change from one guest to another: 30 levels were 24% of the gap off on average, and mostly too high. The tests of the method as it's run here weren't blind: the calculation, and our rules for which values count, were refined after results on those cases had been seen, though nothing was fitted to them."}, "values": {"host_band_gap_eV": 0.63, "stable_charges": [0, -1, -2], "further_charges_may_be_stable": true, "transition_levels": [{"charges": "0/-1", "above_valence_band_eV": null, "below_conduction_band_eV": null}, {"charges": "-1/-2", "above_valence_band_eV": 0.57, "below_conduction_band_eV": 0.06}]}}, "DD-RSH-CAM": {"method": {"name": "DD-RSH-CAM supercell at one k-point, with the atoms relaxed from where r²SCAN+rVV10 left them after a search in PBEsol, and corrected for its size, with r²SCAN+rVV10's changes of energy in a larger supercell of 100 atoms at four k-points", "program": "Our DFT code, after the semilocal runs in VASP 6.6.1, with our own scripts for the search, the relaxations and the size correction", "known_error": "As it's run here, against 42 measured levels of 3d metals on a site (19 in Si or Ge), this method was 0.23 eV off on average, or 19% of the gap (89% at worst), where guessing mid-gap is 24% off. Any that it didn't find in the gap (7) count as at its edge. That missed our pass mark, since it often mistook the change from one guest to another. It gave no value for 3 more. As it's run here, 27 levels of 3d metals were 0.44 eV from measured ones on average, or 51% of their mean depth. We count that as a miss. Any that it didn't find in the gap (7) count as at its edge. It gave no value for 3 more, which may be the harder ones. For impurities of all sorts it missed our pass mark in Ge, since it lacked over a fifth of the levels and it often mistook the change from one guest to another: 30 levels were 23% of the gap off on average, and mostly too high. The tests of the method as it's run here weren't blind: the calculation, and our rules for which values count, were refined after results on those cases had been seen, though nothing was fitted to them."}, "values": {"stable_charges": null, "transition_levels": null}}}, "agreement": "The functionals r²SCAN+rVV10 and HSE06 agree that this defect can turn negative (an acceptor level), but not on its charges: in r²SCAN+rVV10 it is stable at a charge of 0, −1 and −3; in HSE06 at 0, −1 and −2. A level counts here however deep it is, and needn't dope the crystal. Further charges may be stable in each. The defect has no settled list of charges in DD-RSH-CAM. No level has a value in two of them. Levels that aren't settled in r²SCAN+rVV10, HSE06 and DD-RSH-CAM are left out of this comparison, and may differ more. These results aren't independent: the hybrids start from r²SCAN+rVV10's structures and spins, or from each other's, and try no other charge, and r²SCAN+rVV10 takes HSE06's band edges.", "formation_energy_from_the_elements_in_mid_gap": {"about": "The guest comes from its element at 0 K, and any atom that it replaces returns to its own, so no compound limits their chemical potentials. The Fermi level is in the middle of HSE06's gap, and each method has its own lowest charge there. The elements have r²SCAN's structures and magnetic orders in each method, but for weak moments and moves worth under 0.05 eV, and any change that r²SCAN found in a larger supercell is added in each. Unless it's noted otherwise, the r²SCAN and rev-vdW-DF2 values are VASP's, shifted by our DFT code's difference from it on single points in r²SCAN. The HSE06 value comes from the same code and supercells as its levels, with no dispersion forces. The rev-vdW-DF2 value comes from single points in VASP on r²SCAN's structures and spins, at each charge within 0.5 eV of the lowest in r²SCAN. HSE06's and rev-vdW-DF2's formation energies haven't been checked against measurements.", "r²SCAN+rVV10": {"program": "VASP, shifted towards our DFT code", "charge": -1, "energy_eV": 0.86}, "HSE06": {"no_value": "It isn't settled in this method."}, "rev-vdW-DF2": {"program": "VASP, shifted towards our DFT code", "charge": -1, "energy_eV": 1.1}, "agreement": {"on_the_sign": "they agree", "spread_eV": 0.24, "spread_as_percent_of_the_mean_size": 24}}, "explaining_quantities": {"about": "These are for the first supercell, and the charges that came out stable, except those whose energy is only an estimate. Each functional relaxes from the last one's structure, and stops once it's predicted to gain under 8 meV more (16 in r²SCAN, after its first step), so distances may be a few hundredths of an Å off its own minimum, or still the last one's. One k-point can split bonds that should be equal, by as much as 6% for a soft centre in a narrow gap, and so a splitting of that size doesn't show a real distortion. A guest's move off its site may be false too. Orbitals are Kohn–Sham ones at the supercell's one k-point, which misses the band edges, and count from that functional's own valence-band top with no correction for the cell's charge, so they aren't transition levels. The nearest atoms needn't all be bonded.", "host_band_edges_on_r²SCAN+rVV10's_structure_with_the_mean_potentials_aligned": {"r²SCAN+rVV10": {"valence_band_top_eV": 0.0, "conduction_band_bottom_eV": 0.44}, "HSE06": {"valence_band_top_eV": -0.16, "conduction_band_bottom_eV": 0.44}}, "host_static_permittivity_in_r²SCAN_principal_values": [27.1, 157.0, 159.9], "r²SCAN+rVV10": {"moments_and_shares": "within VASP's atomic spheres", "nearest_atoms_of_the_replaced_atom_Å": {"Te": [3.05, 3.06, 3.09, 3.22, 3.22, 3.24]}, "by_charge": {"-1": {"nearest_atoms_Å": {"Te": [2.7, 2.71, 2.73, 2.86, 2.86, 2.95]}, "guest_off_its_site_Å": 0.23, "largest_move_of_a_host_atom_Å": 0.49, "the_cell's_moment_μB": 2, "moment_on_the_guest_μB": 1.22, "highest_filled_orbital": {"eV": -0.22, "percent_on_the_guest": 6}, "lowest_empty_orbital": {"eV": 0.54, "percent_on_the_guest": 49}}, "-3": {"nearest_atoms_Å": {"Te": [2.46, 2.54, 2.56, 3.42], "Sb": [2.62, 2.66]}, "guest_off_its_site_Å": 1.92, "largest_move_of_a_host_atom_Å": 0.29, "the_cell's_moment_μB": 0, "highest_filled_orbital": {"eV": -0.16, "percent_on_the_guest": 26}, "lowest_empty_orbital": {"eV": 0.72, "percent_on_the_guest": 3}}}}, "HSE06": {"moments_and_shares": "Hirshfeld's and Voronoi's, in our DFT code", "nearest_atoms_of_the_replaced_atom_Å": {"Te": [3.04, 3.06, 3.08, 3.21, 3.21, 3.23]}, "by_charge": {"-1": {"nearest_atoms_Å": {"Te": [2.76, 2.78, 2.78, 2.9, 2.9, 2.99]}, "guest_off_its_site_Å": 0.21, "largest_move_of_a_host_atom_Å": 0.43, "the_cell's_moment_μB": 2, "moment_on_the_guest_μB": 1.44, "highest_filled_orbital": {"eV": -0.24, "percent_on_the_guest": 1}, "lowest_empty_orbital": {"eV": 0.93, "percent_on_the_guest": 4}}, "-2": {"nearest_atoms_Å": {"Te": [2.54, 2.57, 2.62, 3.62, 3.8, 3.82]}, "guest_off_its_site_Å": 0.84, "largest_move_of_a_host_atom_Å": 0.22, "the_cell's_moment_μB": 1, "moment_on_the_guest_μB": 0.95, "highest_filled_orbital": {"eV": -0.21, "percent_on_the_guest": 6}, "lowest_empty_orbital": {"eV": 0.98, "percent_on_the_guest": 1}}}}}, "structure": {"host": {"relaxed_in": "r²SCAN+rVV10", "relaxed_by": "our DFT code", "cell": {"a": 7.526, "b": 4.339, "c": 10.692, "beta": 103.61}, "sites": [["Bi", "2m", 0.3967, 0, 0.1951], ["Sb", "2n", 0.1013, 0.5, 0.8084], ["Te", "1a", 0, 0, 0], ["Te", "1e", 0.5, 0.5, 0], ["Te", "2m", 0.2064, 0, 0.646], ["Te", "2n", 0.2771, 0.5, 0.3604]], "starting_structure": "an ordered model of a disordered alloy, made by putting other elements into a structure from the Materials Project or the Crystallography Open Database and relaxing it with the learned potential PET-OMat"}, "defect_in_r²SCAN+rVV10": {"supercell_vectors_Å": [[-7.526, 8.678, 0.004], [5.016, 4.339, 10.388], [2.51, 8.678, -10.393]], "the_16_nearest_atoms_from_the_guest_by_charge_Å": {"-1": [["Te", 2.19, 0.0, 1.59], ["Te", -1.14, -1.85, 1.62], ["Te", -1.13, 1.87, 1.64], ["Te", 1.12, -2.0, -1.71], ["Te", 1.13, 2.01, -1.7], ["Te", -2.38, 0.0, -1.74], ["Sb", 3.67, -2.14, 0.17], ["Sb", 3.67, 2.15, 0.17], ["Sb", -3.7, -2.12, 0.16], ["Bi", 0.0, -4.27, 0.23], ["Sb", -3.7, 2.15, 0.16], ["Bi", -0.05, 4.31, 0.22], ["Bi", 2.49, 0.0, -3.84], ["Sb", -1.29, -2.18, -3.81], ["Sb", -1.32, 2.2, -3.82], ["Te", -4.93, 0.0, 1.87]], "-3": [["Te", -0.46, -0.09, -2.41], ["Te", 0.7, 1.93, 1.49], ["Te", 0.74, -1.99, 1.43], ["Sb", -1.68, 2.0, -0.15], ["Sb", -1.67, -2.06, -0.13], ["Te", -3.06, -0.05, 1.52], ["Te", 3.17, 2.03, -2.25], ["Te", 3.13, -2.21, -2.27], ["Te", -0.68, -0.06, 4.48], ["Bi", 1.87, 4.15, -0.24], ["Te", 4.44, -0.06, 1.35], ["Bi", 1.93, -4.26, -0.2], ["Sb", 0.64, 2.14, -4.26], ["Te", -0.57, 4.22, -2.29], ["Sb", 0.72, -2.29, -4.26], ["Te", -0.59, -4.4, -2.24]]}}}, "notes": {"on all the methods": ["Charges from +1 to −3 were calculated, in a supercell of 50 atoms whose images lie 11.5 Å apart. There, at one mean-value k-point, away from Γ, VASP relaxed 97 defect structures with PBEsol, and then, with r²SCAN+rVV10, the best at each charge that the defect held. A relaxation stops, often at its first step in the second functional, once it is predicted to gain under 4 meV more in the first or 8 meV in the second (16 after its first step), and that gain is counted. One that runs out of steps may have up to 50 meV left. The size correction (after Kumagai and Oba) uses a static permittivity of 27 to 160 by axis. Across a direct gap of only 0.47 eV that permittivity may be too large, and so the correction too small. It may also be unconverged. Of the structures in PBEsol, 44 began from random distortions, at charges of +1, 0, −1, −2 and −3. Where PBEsol left other forms near the best there, the lowest few were relaxed in r²SCAN+rVV10 too. Last, six in PBEsol began from the best structure of a nearby charge. That stage found no clearly lower state that is counted. Since the first supercell's size can decide between close structures, three more of them, at a charge of −3, were relaxed in r²SCAN+rVV10 in a larger one too. No clearly lower state came of that.", "Every value leaves out spin–orbit coupling, which in r²SCAN+rVV10 narrows the host's gap by 0.35 eV (78%).", "The host was relaxed with its symmetry kept. On a coarser k-mesh that both codes took, VASP's gap with the supercell's PAW files differs from our DFT code's in HSE06 by −0.069 eV (−11.4%), and in DD-RSH-CAM by −0.055 eV (−11.9%). The conduction-band bottom is set by our DFT code's gap, so depths below it from VASP's cells would change by as much against VASP's own.", "DD-RSH-CAM's share of exact exchange comes from the electronic permittivity in r²SCAN, and wasn't made self-consistent. Fitted to the screening in the random-phase approximation on r²SCAN's bands, its inverse range is 1.17 Å⁻¹.", "Spin–orbit coupling closes the host's gap in r²SCAN, or nearly does, and may invert its bands, so that gap's change may understate how far the edges move.", "The search can still miss a lower structure. In 91 settled defects of a random sample, twelve further random starting structures at each charge that they held lowered the least energy at some Fermi level by over 0.1 eV in 11, in r²SCAN's first supercell. The median of those falls was 0.4 eV (17% of the gap), and the largest 1.9 eV. Counting unstable charges too, 27 of 424 states fell by over 0.1 eV. This record's values include no such further random structures.", "To scale any error here, 0.1 eV is 17% of this crystal's gap in HSE06. The tests and other runs of ours that the methods' notes cite mostly used earlier builds of the programs."], "on r²SCAN+rVV10": ["Aligned by the mean electrostatic potential, HSE06's valence-band top lies 0.16 eV below r²SCAN+rVV10's, and its conduction-band bottom 0.01 eV above r²SCAN+rVV10's, whose gap is 0.44 eV with the supercell's settings. Unless it is said below, a deep level stays put while those edges move, so its depth changes by that edge's shift.", "With r²SCAN+rVV10, VASP also relaxed the states that are stable or nearly so in a larger supercell, of 100 atoms whose images lie 15.1 Å apart, and corrected them likewise. That changed their energies by +0.13 eV at 0, +0.02 eV at −1, +0.08 eV at −2 and +0.20 eV at −3. In that cell they and the perfect crystal were last relaxed with four k-points in place of one, which by itself changed their energies by up to 0.03 eV. The results include those changes, while the structures are the first cell's. Any other charge takes the change of the nearest one that was repeated. Counting from the valence-band top, the first cell alone gave (0/−1) not settled; (−1/−3) at 0.51 eV.", "The level (0/−1) isn't given: a further hole may well be held like the one before it, but this method can't show how deeply. The level (−1/−3) takes more than one electron at once (negative U), and there the charge −2 lies 0.14 eV higher. It isn't known whether the defect can turn positive.", "At a charge of −1, with two unpaired electrons and 71% of the atoms' spin on one Ni, it has 6 Te at 2.70 to 2.95 Å, where Bi had 6 Te at 3.06 to 3.23 Å. At a charge of −3, it has 3 Te at 2.46 to 2.56 Å and 2 Sb at 2.62 to 2.66 Å, where Bi had 6 Te at 3.06 to 3.23 Å (of which 3 Te are now 4.39 to 4.64 Å away), and lies 1.9 Å off the site.", "These energies put the crystal 2 meV per atom above its competing phases of other formulas, which is within the functional's error, so it is taken as level with them, which narrows the chemical potentials' range or fixes them.", "Where Ni has a partly filled d or f shell, its levels are less sure, since r²SCAN misplaces such a shell. That near the conduction-band bottom, and at so high a charge, (−1/−3) may not lie in the gap at all, given the error of the correction for the cell's size.", "These further numbers aren't settled. By r²SCAN+rVV10's own states, at +1, 0, −1, −2 and −3, (0/−1) lies 0.14 eV inside the valence band.", "These numbers aren't settled, and are only for information. With the Fermi level at the valence-band top, the formation energy came out at 1.17 eV or less at a charge of 0. A bound isn't a run's energy, but that of the next charge with a weakly bound carrier added.", "With the Fermi level at the valence-band top, the formation energy is 1.77 eV at a charge of +1. By these runs that charge is never stable, and in a larger cell the defect may not keep it.", "The level (−1/−3) lies inside r²SCAN's own conduction band, and would leave the gap if it moved with that edge to HSE06's.", "The chemical potentials rest on energies at 0 K in r²SCAN+rVV10, by our DFT code, of the elements, the host and any competing phases, each relaxed within its symmetry and searched for lower magnetic states in small cells. Those phases were picked from lists of known and predicted crystals by earlier calculations and learned potentials' estimates, so one may have been missed. Unmeasured cells that seem to be only the host with a little of the guest weren't counted.", "Only the nearest neighbours are listed, so longer bonds may be left out."], "on HSE06": ["Our DFT code then relaxed the perfect cell and six of the defect's structures in HSE06, on the same lattice but without dispersion forces. The perfect cell's atoms moved by up to 0.05 Å, which gained 0.05 eV, and the defect's structures were given the same moves beforehand. The valence-band top and the gap of 0.63 eV are HSE06's by our DFT code for the crystal's own cell, whose atoms were relaxed likewise, but on a k-mesh and with its symmetry kept. That widened the gap by 0.03 eV.", "At each structure's end our DFT code searched for a lower electronic state, with the net spin free. The atoms were held in that search, so it can miss a state that is lower only once they have moved. At a charge of +1 it found a state 0.20 eV lower, with a net moment of 0.0 μB, which isn't counted, since a carrier is in a band or a wide orbital there, which gains too much by exchange with itself in so small a cell.", "With r²SCAN+rVV10, VASP also relaxed the states that are stable or nearly so in a larger supercell, of 100 atoms whose images lie 15.1 Å apart, and corrected them likewise. That changed their energies by +0.13 eV at 0, +0.02 eV at −1, +0.08 eV at −2 and +0.20 eV at −3. In that cell they and the perfect crystal were last relaxed with four k-points in place of one, which by itself changed their energies by up to 0.03 eV. HSE06 wasn't run in that cell, and its energies at those charges are given the same changes. Any other charge takes the change of the nearest one that was repeated.", "As the Fermi level rises through the gap, the defect's charge goes from 0 to −1, then −2. (0/−1) isn't settled: at a charge of 0, a further hole may well be held like the one before it, but this method can't show by how much. (−1/−2) lies 0.57 eV above the valence-band top and 0.06 eV below the conduction-band bottom. It isn't known whether the defect can turn positive.", "Counting from the valence-band top, the study from r²SCAN+rVV10's energies, in HSE06's gap of 0.60 eV on r²SCAN's structure, has (0/−1) not settled; (−1/−3) at 0.60 eV.", "At a charge of −1, with two unpaired electrons and 72% of the atoms' spin on one Ni, it has 6 Te at 2.76 to 2.99 Å, where Bi had 6 Te at 3.06 to 3.22 Å. At a charge of −2, with one unpaired electron and 93% of the atoms' spin on one Ni, it has 3 Te at 2.54 to 2.62 Å, where Bi had 6 Te at 3.06 to 3.22 Å (of which 3 Te are now 3.62 to 3.82 Å away), and lies 0.8 Å off the site.", "At a charge of −3 it can rearrange, but the best such structure that was found misses being stable by 0.53 eV where it comes nearest: it has 3 Te at 2.46 to 2.57 Å and 2 Sb at 2.60 to 2.64 Å, where Bi had 6 Te at 3.06 to 3.22 Å (of which 3 Te are now 4.43 to 4.69 Å away), and lies 1.9 Å off the site.", "In HSE06 some of the charge is in a band at a charge of 0, so that state is left out.", "The defect's own relaxation in HSE06 gained 0.03 eV at +1, 0.05 eV at −1, 0.21 eV at −2 and 0.04 eV at −3.", "Where Ni has a partly filled d or f shell, its levels are less sure, since its starting structures and spins come from semilocal functionals, and a hybrid too can misplace such a shell. That near the conduction-band bottom, and at so high a charge, (−1/−2) may not lie in the gap at all, given the error of the correction for the cell's size.", "These further numbers aren't settled. A state at a charge of 0 isn't counted, since some of the charge is in a band. If it is counted, then by HSE06's own states, at +1, 0, −1, −2 and −3, (0/−1) lies 0.25 eV inside the valence band. The energy of so spread a hole depends on the cell. At its one k-point, the perfect crystal's highest filled level lies 0.21 eV below the valence-band top, and the hole gains up to 0.08 eV by exchange with itself.", "Only the nearest neighbours are listed, so longer bonds may be left out."], "on DD-RSH-CAM": ["Our DFT code then relaxed the perfect cell and six of the defect's structures in DD-RSH-CAM, on the same lattice but without dispersion forces. The perfect cell's atoms moved by up to 0.02 Å, which gained 0.00 eV, and the defect's structures were given the same moves beforehand. The valence-band top and the gap of 0.47 eV are DD-RSH-CAM's by our DFT code for the crystal's own cell, whose atoms were relaxed likewise, but on a k-mesh and with its symmetry kept. That widened the gap by 0.01 eV. DD-RSH-CAM's share of exact exchange falls from 100% at short range to 3% at long range, which is the inverse of the crystal's electronic permittivity, and is half way between at 0.4 Å.", "At each structure's end our DFT code searched for a lower electronic state, with the net spin free. The atoms were held in that search, so it can miss a state that is lower only once they have moved. At a charge of −2 it found a state 0.50 eV lower, with a net moment of 1.0 μB, which isn't counted, since a carrier is in a band or a wide orbital there, which gains too much by exchange with itself in so small a cell.", "With r²SCAN+rVV10, VASP also relaxed the states that are stable or nearly so in a larger supercell, of 100 atoms whose images lie 15.1 Å apart, and corrected them likewise. That changed their energies by +0.13 eV at 0, +0.02 eV at −1, +0.08 eV at −2 and +0.20 eV at −3. In that cell they and the perfect crystal were last relaxed with four k-points in place of one, which by itself changed their energies by up to 0.03 eV. DD-RSH-CAM wasn't run in that cell, and its energies at those charges are given the same changes. Any other charge takes the change of the nearest one that was repeated.", "Its levels in DD-RSH-CAM aren't settled, since not every run finished soundly.", "Counting from the valence-band top, the study from r²SCAN+rVV10's energies, in HSE06's gap of 0.6 eV, has (0/−1) not settled; (−1/−3) at 0.60 eV. That puts (−1/−3) 0.01 eV below HSE06's conduction-band bottom.", "These further numbers aren't settled. A state at a charge of −3 isn't counted, since our DFT code's search led to an electronic state 0.77 eV lower, for which there is no sound result. If it is counted, then by DD-RSH-CAM's own states, at +1, 0, −1, −2 and −3, the charge is −1 throughout the gap, and the uncounted state at a charge of −3 misses being stable by 2.95 eV."]}, "run_times": ["HSE06 single point, with a search for lower states, in our DFT code (50 atoms): 312 s on 8 vCPUs (AMD EPYC).", "HSE06 relaxation, with a search for lower states, in our DFT code, 8 runs (50 atoms): 275 to 3,700 s each on 8 vCPUs (AMD EPYC, Intel Xeon).", "HSE06 band edges of the host in our DFT code, 2 runs (10 atoms): 15 to 25 s each on 16 vCPUs (Intel Xeon).", "HSE06 relaxation of the host's own cell in our DFT code (10 atoms): 47 s on 8 vCPUs (AMD EPYC).", "DD-RSH-CAM single point, with a search for lower states, in our DFT code (50 atoms): 811 s on 8 vCPUs (Intel Xeon).", "DD-RSH-CAM relaxation, with a search for lower states, in our DFT code, 7 runs (50 atoms): 355 to 18,174 s each on 8 vCPUs (AMD EPYC, Intel Xeon).", "DD-RSH-CAM band edges of the host in our DFT code, 2 runs (10 atoms): 16 to 29 s each on 16 vCPUs (Intel Xeon).", "DD-RSH-CAM relaxation of the host's own cell in our DFT code (10 atoms): 58 s on 8 vCPUs (AMD EPYC).", "HSE06 single point of a reference in our DFT code, 2 runs (1 to 2 atoms): 48 to 94 s each on 8 vCPUs (AMD EPYC, Intel Xeon).", "r²SCAN+rVV10 single point, with a search for lower states, in our DFT code, 3 runs (50 atoms): 153 to 181 s each on 8 vCPUs (AMD EPYC, Intel Xeon).", "r²SCAN+rVV10 single point of a reference in our DFT code, 2 runs (1 to 2 atoms): 5 to 7 s each on 8 vCPUs (AMD EPYC, Intel Xeon)."]}